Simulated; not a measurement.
{"formula": "CaGa2O4", "space_group": "Pna2_1", "property": "piezoelectric response", "method": {"name": "r²SCAN, from the Berry phases and stresses of strained cells, the Born charges and the vibrations at Γ, at 0 K", "program": "dft", "known_error": "In our tests of r²SCAN on three crystals like wurtzite, d₃₃ was 2 to 20% from the measured one, and a soft crystal's coefficients, or those whose electrons' and atoms' parts largely cancel, can be much further off."}, "notes": ["The coefficients are the independent ones of one domain, in Voigt's notation, with x along a and y in the plane of a and b. e is for a held strain, and d for a free crystal.", "The remaining notes are on the crystal's structure and ground state.", "The gap in r²SCAN is typically 20 to 30% too narrow, by our tests."], "values": {"largest_longitudinal_e_C_per_m2": 0.75, "largest_longitudinal_d_pC_per_N": 5.4, "largest_shear_d_pC_per_N": 10.6, "size_of_hydrostatic_d_pC_per_N": 4.0, "largest_longitudinal_g_mV_m_per_N": 51.7, "largest_thickness_coupling_k2_percent": 3.2, "largest_shear_thickness_coupling_k2_percent": 5.8, "largest_clamped_film_e31f_C_per_m2": 0.38, "largest_harvesting_figure_GPa": 1.4, "e_C_per_m2": {"e15": 0.55, "e24": 0.21, "e31": 0.06, "e32": 0.17, "e33": 0.75}, "d_pC_per_N": {"d15": 10.6, "d24": 7.2, "d31": -2.4, "d32": 1.0, "d33": 5.4}, "elastic_constants_GPa": {"C11": 176, "C12": 61.5, "C13": 78.4, "C22": 121, "C23": 37.3, "C33": 168, "C44": 29.1, "C55": 52.0, "C66": 36.2}}, "structure": {"cell": {"a": 10.329, "b": 7.727, "c": 9.133}, "sites": [["Ca", "4a", 0.1144, 0.0027, 0], ["Ca", "4a", 0.1796, 0.4933, 0.0482], ["Ga", "4a", 0.094, 0.6853, 0.6717], ["Ga", "4a", 0.1166, 0.2838, 0.6729], ["Ga", "4a", 0.129, 0.6917, 0.3448], ["Ga", "4a", 0.1517, 0.2399, 0.3458], ["O", "4a", 0.0314, 0.4764, 0.6081], ["O", "4a", 0.0423, 0.2404, 0.8529], ["O", "4a", 0.047, 0.1729, 0.1944], ["O", "4a", 0.0921, 0.1338, 0.5157], ["O", "4a", 0.1798, 0.6578, 0.8443], ["O", "4a", 0.1974, 0.4706, 0.3193], ["O", "4a", 0.2058, 0.7455, 0.5223], ["O", "4a", 0.2037, 0.7946, 0.1789]], "relaxed_in": "r²SCAN", "starting_structure": "a measured one from the Crystallography Open Database"}, "ground_state": {"method": "r²SCAN", "program": "dft", "energy_above_hull_meV_per_atom": 0, "magnetic_order": "none"}, "notes_on_the_results": {"notes": ["The longitudinal e is largest in size along c, at +0.75 C/m². Of that, −0.10 comes from the electrons with the atoms held, and +0.85 from the atoms' shifts.", "A plate's most nearly longitudinal thickness vibration has a coupling k² of up to 3.2%, with the plate's normal along c. Along it, the static permittivity with the cell held is 11.3, and the stiffness against stretching is 168 GPa. A shear thickness vibration's k² is up to 5.8%, with the normal along a. Its motion is along (x, y, z) = (0.00, 0.00, 1.00), with an e of 0.55 C/m² in size and a stiffness at zero field of 52.0 GPa. The static permittivity along that normal is 10.7.", "In a film that its substrate holds in the plane, the transverse coefficient e₃₁,f, which is the charge on its faces for a stretch in the plane, is up to 0.38 C/m² in size, with the film's normal along (x, y, z) = (0.66, 0.00, 0.75). With that normal, e₃₁,f is −0.38 C/m² for a stretch along (x, y, z) = (0.75, 0.00, −0.66), against −0.01 for one across that. Of the −0.38, −0.02 comes from the electrons with the atoms held, and −0.36 from the atoms' shifts. The harvesting figure e₃₁,f²/ε is up to 1.4 GPa, with the normal along (x, y, z) = (0.67, 0.00, 0.75), where the film's relative permittivity is 11.5.", "In size, the largest longitudinal d is 5.4 pC/N, along c. The largest voltage coefficient g of a plate with electrodes on its faces, which is d over the free crystal's permittivity, both along its normal, is 51.7 mV m/N, along (x, y, z) = (0.29, 0.00, 0.96). The largest shear coefficient of any cut is 10.6 pC/N in size, with the field along a, and the shear in a plane that contains the field. The hydrostatic coefficient, which is the polarisation that an equal pressure on all sides gives, is 4.0 pC/N in size. For a field along the polar axis, in whichever sense gives the larger result, the least of the three principal strain coefficients is −2.4 pC/N."]}, "run_times": {"this_property": ["r²SCAN DFPT Γ-point phonons, permittivity and Born charges with their ground state (56 atoms, 3×3×3 k-mesh, further k-points of its own for the field's response): 15 min on 16 vCPUs (Intel Xeon).", "r²SCAN single point with Berry-phase polarisation, 7 runs (56 atoms, 36 k-points): 3.4 to 6.5 min each on 16 vCPUs (AMD EPYC), summing to 29 min.", "Together these used 12 vCPU-hours."]}}